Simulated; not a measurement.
{"fragment": "C2H6", "formula": "C2H6", "face": "PtSi(011)", "about": "Part of a network of reactions for the thermal atomic layer deposition of PtSi on itself. The slab was cut from the crystal at rev-vdW-DF2's lattice (a = 5.657, b = 3.626, c = 5.967 Å), and is 8.2 Å thick, with its lowest 50% of atoms held and Si outermost. In rev-vdW-DF2 it had the lowest surface energy of 37 endings of 9 low-index faces that aren't polar, each in its smallest cell, at chemical potentials midway between those of the film's equilibria with its two neighbouring solids. In rev-vdW-DF2's tests of this slab with Cl, CO and an adatom, a finer k-mesh than the energies' moved an energy of adsorption by up to 0.02 eV (1.4%), and more held layers by 0.11 eV (9.7%), where the percentages are of those energies' mean size.", "method": "Plane-wave PAW DFT. rev-vdW-DF2 made the structures and vibrations, from starts that learned potentials proposed, and r²SCAN+rVV10, optB88-vdW and RPBE are single points on those structures. optB88-vdW is close kin to rev-vdW-DF2, so their agreement shows little, and RPBE has no dispersion, so it binds large fragments too weakly. A star marks what is adsorbed. Each fragment is alone in its cell on a clean face, where a film that grows is crowded and rough. Energies are electronic, with no zero-point energy unless they say so. The slab is Pt48Si48, with its lowest 48 atoms held, in a cell of 1.58 nm² by 25 Å, with a dipole correction. Its k-mesh is 2×2 shifted for structures and 2×2 shifted for energies, which are extrapolated from a Gaussian smearing of 0.2 eV. Each energy had a search for lower electronic states. rev-vdW-DF2's also tested for a magnet, and the other methods have spin only where it found one. Free molecules and solids were relaxed in rev-vdW-DF2 too, in cells and meshes of their own, and each method has one cutoff for them and the slab. Atoms count as bonded within 1.22 times the sum of their covalent radii plus 0.1 Å, and hollows of different stacking aren't told apart. Wavenumbers are with the slab held still, so by the reduced mass the stretch of a bond to one of its atoms is too low, by up to about half where that atom is much the lighter.", "search": "The learned potential PET-MAD relaxed 40 starts, which were made by docking it at random sites. It then tried 16 changes to the lowest. Another learned potential relaxed 96 more starts. DFT relaxed 5 of the proposed structures.", "known_errors": ["Against 9 binding energies of H, O and small molecules on Ru, Rh and Ir, derived from measurements, the mean absolute error was 0.33 eV (29% of the mean size) in rev-vdW-DF2, 0.49 (43%) in r²SCAN+rVV10, 0.33 (29%) in optB88-vdW and 0.29 (25%) in RPBE. In rev-vdW-DF2, all of them were too strong. RPBE's error is mostly that of NH₃ and two alkanes, which it binds too weakly or not at all. In rev-vdW-DF2, 7 differences between them of over 0.2 eV (0.61 on average) were 25% off, and 100% had the right sign. So rev-vdW-DF2 missed our pass mark (0.2 eV and 25%, with differences under 50% off and 85% right in sign). Trends between faces are barely tested. No measured case had a halogen, a precursor or a large ligand, or was on Mo or a compound.", "A random 75 early fragments were searched again, about three times as hard and from another seed. In rev-vdW-DF2 that found a state over 0.1 eV lower (3% of a mean formation energy) in 6 of them, by at most 0.8 eV. The larger ones among them had had about 50 to 65 starts on PET-MAD, where later ones have 112."], "adsorption_energy_eV": {"reaction": "C2H6(g) → C2H6*", "rev-vdW-DF2": -0.24, "r²SCAN+rVV10": -0.26, "optB88-vdW": -0.31, "RPBE": 0.14, "range": "0.45 eV, 189% of their mean size (0.07 eV without RPBE)", "signs": "differ, but only by RPBE's"}, "formation_energy_eV": {"reaction": "2 CH4(g) → C2H6* + H2(g)", "rev-vdW-DF2": 0.48, "r²SCAN+rVV10": 0.54, "optB88-vdW": 0.41, "RPBE": 0.96, "range": "0.55 eV, 92% of their mean size (0.13 eV without RPBE)", "signs": "agree"}, "desorption": {"about": "Whole, by detailed balance with an ideal gas, assuming that every collision sticks with no barrier, on 15 sites a nm². It may react sooner. The adsorbate's atoms vibrate harmonically on a rigid slab, with imaginary modes and those under 50 cm⁻¹ raised to that, which understates the entropy of what is loosely bound.", "°C": [200, 300, 400], "rev-vdW-DF2_zero_point_change_on_adsorbing_eV": 0.01, "free_energy_of_adsorption_at_10_Pa_eV": {"rev-vdW-DF2": [0.71, 0.89, 1.07], "r²SCAN+rVV10": [0.68, 0.87, 1.05], "optB88-vdW": [0.64, 0.82, 1.0]}, "log10_rate_constant_per_s": {"rev-vdW-DF2": [11.7, 12.0, 12.1], "r²SCAN+rVV10": [11.4, 11.7, 11.9], "optB88-vdW": [11.0, 11.3, 11.6], "range": [0.7, 0.7, 0.5]}, "unbound_at_this_structure_or_too_weakly_bound_for_a_rate_in": ["RPBE"]}, "in_rev-vdW-DF2": {"bonded": "no bond to the slab", "bonds_to_the_slab_Å": "none, and the nearest contact is 3.14 Å", "own_bonds_Å": {"C1–H2": 1.1, "C1–H3": 1.1, "C1–H4": 1.1, "C1–C5": 1.52, "C5–H6": 1.1, "C5–H7": 1.1, "C5–H8": 1.1}, "bader_charge_e": -0.04, "bader_charges_e": {"C1": 0.03, "H2": -0.02, "H3": -0.02, "H4": -0.01, "C5": 0.03, "H6": -0.02, "H7": -0.02, "H8": -0.01}, "work_function_eV": {"clean": 5.07, "with_it": 5.02}, "largest_move_of_a_slab_atom_Å": 0.01, "wavenumbers_cm-1": "20 34 55 59 78 94 307 795 798 984 1173 1176 1356 1365 1438 1440 1446 1446 2921 2926 2970 2974 3000 3004", "poses_and_their_eV_above_it_on_the_structures_mesh": [["no bond to the slab", 0.0], ["no bond to the slab", 0.03]], "structure_Å": "C1 0.00 0.00 2.87; H2 0.10 0.54 1.91; H3 0.96 -0.51 3.06; H4 -0.13 0.76 3.66; C5 -1.16 -0.99 2.84; H6 -1.03 -1.74 2.05; H7 -2.12 -0.48 2.65; H8 -1.26 -1.53 3.80"}, "run_times": ["a search for a fragment's poses with the learned potential PET-MAD (104 atoms): 198 s on 16 vCPUs (AMD EPYC).", "relaxations with a learned potential, and not DFT (104 atoms): 14 s on one shared H100.", "rev-vdW-DF2 relaxation of a slab, 6 runs (96 to 104 atoms): 43 to 546 s each on 16 vCPUs (AMD EPYC, Intel Xeon).", "rev-vdW-DF2 single point on a slab, with a search for lower electronic states, 3 runs (96 to 104 atoms): 25 to 559 s each on 16 vCPUs (AMD EPYC, Intel Xeon).", "r²SCAN+rVV10 single point on a slab, with a search for lower electronic states, 2 runs (96 to 104 atoms): 137 to 182 s each on 16 vCPUs (AMD EPYC).", "optB88-vdW single point on a slab, with a search for lower electronic states, 2 runs (96 to 104 atoms): 42 to 187 s each on 16 vCPUs (AMD EPYC, Intel Xeon).", "RPBE single point on a slab, with a search for lower electronic states, 2 runs (96 to 104 atoms): 25 to 56 s each on 16 vCPUs (AMD EPYC, Intel Xeon).", "rev-vdW-DF2 force constants of an adsorbate by finite differences in the DFT code, 2 runs (104 atoms): 402 to 1,710 s each on 16 vCPUs (AMD EPYC, Intel Xeon)."]}